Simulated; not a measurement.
{"formula": "In3VF6", "space_group": "Pnnm", "property": "a calculation that gave no result", "of": {"calculation": "magnetocrystalline anisotropy", "settings": {"functional": "r2SCAN", "self-consistent": false}}, "method": {"name": "magnetocrystalline anisotropy, for the crystal as relaxed in r²SCAN+U (U = 1 eV on V)", "program": "dft"}, "notes": ["The remaining notes are on the crystal's structure and ground state.", "In our tests on five chlorides and bromides, the gap in r²SCAN with a U was up to 1.5 eV too narrow. We have tested no fluoride, whose gap may be several eV too narrow.", "r²SCAN+U can choose the wrong magnetic order, or give one to a crystal that really has none."], "caution": "The crystal's structure or ground state is in some doubt; see the notes after the results.", "structure": {"cell": {"a": 7.612, "b": 8.654, "c": 5.552}, "sites": [["In", "2a", 0, 0, 0], ["In", "4g", 0.4181, 0.2738, 0], ["V", "2c", 0, 0.5, 0], ["F", "4g", 0.1205, 0.2953, 0], ["F", "8h", 0.1572, 0.5733, 0.2461]], "relaxed_in": "r²SCAN+U (U = 1 eV on V)", "starting_structure": "a calculated one from the Alexandria database"}, "ground_state": {"method": "r²SCAN+U", "program": "dft", "energy_above_hull_meV_per_atom": 34, "magnetic_order": "ferromagnetic", "kind_of_order_is_decided_in_this_method": false}, "notes_on_the_results": {"notes": ["The anisotropy is not settled, since second variation comes out unstable, and self-consistent runs alone aren't made for an order of so low a symmetry. The finest k-mesh has 54 points, with a smearing of 0.05 eV. An unstable response may be the method's fault, or the calculated collinear order may be no minimum.", "The remaining notes are on the crystal's structure and ground state.", "The crystal's relaxation began in space group P2_1/c with 20 atoms in the primitive cell, and ended within 0.03 Å of the higher symmetry of space group Pnnm.", "The magnetic order is undecided, since the lowest states are too close to rank with confidence."]}, "run_times": {"this_calculation": ["r²SCAN single point with force-theorem magnetic anisotropy, stopped by an error, 3 runs (20 atoms, 36 k-points, spin-polarised): 44 to 77 s each on 16 vCPUs (AMD EPYC), summing to 2.8 min.", "r²SCAN single point, 2 runs (20 atoms, spin-polarised): 23 s (36 k-points) and 26 s (54 k-points) on 16 vCPUs (AMD EPYC).", "pymatgen, Ewald sums of magnetic dipoles: 1 s on 4 vCPUs (AMD EPYC).", "Together these used 58 vCPU-minutes."]}}